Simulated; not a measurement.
{"formula": "LiIrAg2H6", "space_group": "P-3m1", "property": "relaxed structure and formation energy", "method": {"name": "r²SCAN", "program": "dft", "known_error": "On compounds other than oxides and halides in our tests, it missed measured formation enthalpies by 0.06 eV per atom and volumes by 1.6% on average. Its competing phases and elements may have used any of our builds. Put on one zero, their energies agreed within 0.13 meV per atom in nine of ten, but about one magnetic run in fifty ended in another state."}, "notes": ["A learned potential took the relaxation's first steps, and DFT finished it. No distortion of lower symmetry was looked for, except any that an order of spins or orbitals brings, so the crystal may be unstable against one.", "The values with spin–orbit coupling rest on a further run, with no atom moved. All the others leave it out.", "The hull is built from a list of measured and predicted phases of these elements, in the same method. Most of those were relaxed by a learned potential and then loosely by DFT, which in a few left the potential's cell as it was.", "In our tests the cohesive energies of 22 transition metals missed by 0.4 eV per atom on average, and a compound carries its elements' errors in proportion.", "The formation energy leaves out zero-point energy, which matters with so much hydrogen.", "The formation energy is relative to bcc Li, fcc Ir, fcc Ag and H₂ molecules.", "Our list of phases has no other structure of this formula, so none was compared.", "The gap in r²SCAN is typically 20 to 30% too narrow, by our tests."], "structure": {"cell": {"a": 5.196, "c": 5.23}, "sites": [["Li", "1a", 0, 0, 0], ["Ir", "1b", 0, 0, 0.5], ["Ag", "2d", "1/3", "2/3", 0.4626], ["H", "6i", 0.1423, 0.8577, 0.2918]], "relaxed_in": "r²SCAN", "before_relaxation": {"source": "a calculated one from the Alexandria database", "space_group": "P-3m1", "cell": {"a": 5.206, "c": 5.229}, "sites": [["Li", "1a", 0, 0, 0], ["Ir", "1b", 0, 0, 0.5], ["Ag", "2d", "1/3", "2/3", 0.4592], ["H", "6i", 0.1426, 0.8574, 0.2879]]}}, "values": {"formation_energy_eV_per_atom": -0.106, "energy_above_hull_meV_per_atom": 74, "cohesive_energy_eV_per_atom": 2.95, "band_gap_eV": 1.72, "gap_is_direct": false, "least_direct_gap_eV": 2.85, "density_g_per_cm3": 5.72, "volume_Å3_per_atom": 12.23, "magnetic_order": "none", "formation_energy_with_spin_orbit_eV_per_atom": -0.104, "band_gap_with_spin_orbit_eV": 1.71, "least_direct_gap_with_spin_orbit_eV": 2.71, "dimensions_of_bonding": 3, "is_polar": false, "nearest_neighbours_Å": {"Ir–H": 1.68, "Ag–H": 1.94, "Li–H": 1.99}, "neighbours": {"Li": "6 H at 1.99 Å", "Ir": "6 H at 1.68 Å, 2 Li at 2.61 Å (Li–Ir–Li 180°) and 6 Ag at 3.01 Å [IrH₆ octahedron, angles 83 to 97°]", "Ag": "3 H at 1.94 Å, 3 Ir at 3.01 Å and 3 Ag at 3.03 Å", "H": "1 Ir at 1.68 Å, 1 Ag at 1.94 Å and 1 Li at 1.99 Å"}, "shortest_distances_of_other_pairs_Å": {"Li–Ag": 3.85}, "lowest_mixture_of_other_formulas": [{"formula": "Li2IrH7", "space_group": "P4_2nm", "share_of_atoms": 0.5, "formation_energy_eV_per_atom": -0.361, "structure_is_from": "our own calculations"}, {"formula": "H2", "share_of_atoms": 0.25}, {"formula": "Ag", "share_of_atoms": 0.2}, {"formula": "Ir", "share_of_atoms": 0.05}], "energy_above_that_mixture_meV_per_atom": 74}, "notes_on_the_results": {"notes": ["Through its 6 H, Li shares faces with 2 Ir, and corners with 6 Ag. Through its 6 H, Ir shares faces with 2 Li, and corners with 6 Ag. Through its 3 H, Ag shares corners with 3 Li and 3 Ir.", "No moments survive from a start with parallel spins.", "The band gap is indirect, from A to L. The least direct gap lies at L."]}, "run_times": {"relaxation_and_ground_state": ["The learned potential PET-MAD, first guess at the structure, which DFT may not use (10 atoms): 12 s on 4 vCPUs (AMD EPYC).", "r²SCAN single point, 3 runs (10 atoms): from 5 s (4×4×4 k-mesh) to 10 s (5×5×5 k-mesh, spin-polarised) on 4 vCPUs (Intel Xeon), summing to 24 s.", "r²SCAN relaxation (10 atoms, 5×5×5 k-mesh, 7 steps): 12 s on 4 vCPUs (Intel Xeon).", "r²SCAN single point with band energies, 2 runs (10 atoms, 5×5×5 k-mesh): 9 s (bands at 20 k-points) and 18 s (bands at 76 k-points) on 4 vCPUs (Intel Xeon).", "r²SCAN+SOC single point with band energies (10 atoms, 4×4×4 k-mesh, bands at 10 k-points): 8 s on 4 vCPUs (Intel Xeon).", "Together these used 5.5 vCPU-minutes."]}}